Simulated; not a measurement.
{"material": "amorphous Si₉₂Ca₈ oxynitride with 76% N", "nominal_atomic_percent": {"Ca": 3.35, "N": 44.22, "O": 13.96, "Si": 38.47}, "how_its_cells_were_made": "The learned potential PET-MAD-S 1.6 cooled 6 melts of about 101 atoms (starting temperature 3600 to 4200 K) at 78 to 92 K/ps, with its pressure corrected to DFT's, to 45% of their starting temperature, and then to 300 K in a few ps. VASP, in r²SCAN+rVV10 without spin, then relaxed each glass's atoms and volume at 0 K. Springs kept the hot anions from pairing. So fast a quench leaves more disorder than a real glass has, and the composition may really crystallise or unmix.", "cell": "Number 1 of 6. One cell's values scatter about the glass's.", "atoms_in_the_cell": {"Ca": 4, "N": 44, "O": 14, "Si": 38}, "structure": {"method": "A learned potential's quench, last relaxed in r²SCAN+rVV10 by our DFT code.", "cubic_cell_side_angstrom": 10.589, "positions_angstrom": {"Ca": [[7.99, 4.39, 10.08], [3.94, 7.23, 2.87], [1.55, 9.19, 10.16], [3.05, 4.65, 5.15]], "N": [[6.47, 5.25, 6.59], [2.08, 8.39, 3.81], [2.98, 4.63, 0.17], [6.5, 8.45, 0.1], [6.12, 9.95, 6.27], [1.27, 10.5, 1.65], [0.29, 5.42, 8.21], [9.54, 1.67, 1.36], [7.24, 3.27, 1.37], [6.04, 3.4, 8.71], [4.71, 8.55, 8.28], [0.52, 7.92, 1.44], [1.42, 2.87, 9.09], [1.1, 6.87, 6.31], [6.75, 0.28, 1.37], [10.4, 0.72, 8.06], [7.6, 1.29, 7.4], [0.95, 9.79, 5.88], [4.12, 9.96, 0.04], [10.28, 10.12, 3.48], [2.35, 7.17, 8.97], [9.11, 9.58, 0.77], [1.89, 1.28, 4.05], [6.57, 5.94, 9.41], [6.15, 0.99, 3.87], [10.27, 3.76, 3.07], [10.53, 8.44, 8.29], [2.42, 0.23, 8.73], [4.33, 2.33, 4.98], [7.76, 9.14, 3.67], [7.76, 1.25, 9.88], [7.94, 9.43, 8.72], [3.87, 0.06, 5.87], [3.41, 8.06, 6.27], [1.83, 2.74, 1.48], [0.91, 4.07, 5.62], [4.37, 7.09, 0.1], [9.31, 3.25, 8.54], [4.61, 3.53, 2.35], [7.35, 6.6, 4.73], [5.18, 9.18, 2.65], [4.14, 5.62, 8.18], [8.95, 9.76, 6.23], [3.89, 1.01, 2.3]], "O": [[9.24, 5.23, 5.98], [10.39, 4.15, 0.23], [9.63, 7.76, 4.39], [6.56, 4.27, 3.84], [8.52, 7.06, 2.03], [2.59, 5.25, 2.94], [2.01, 1.88, 6.65], [4.66, 5.98, 4.58], [3.76, 2.05, 10.25], [10.13, 1.72, 5.07], [8.33, 7.12, 7.46], [5.25, 0.74, 8.65], [6.15, 5.79, 1.62], [9.1, 7.2, 10.12]], "Si": [[10.53, 3.16, 1.58], [10.08, 0.11, 1.7], [5.39, 0.72, 5.39], [0.21, 5.33, 6.41], [9.52, 7.88, 0.99], [4.54, 9.33, 6.73], [1.87, 8.26, 5.46], [2.22, 1.18, 2.34], [3.07, 4.2, 1.89], [7.75, 1.76, 0.99], [6.56, 10.08, 3.01], [3.41, 5.97, 9.78], [6.48, 1.85, 8.63], [2.5, 3.03, 10.36], [8.21, 7.44, 3.58], [7.58, 9.89, 10.46], [10.4, 9.81, 7.19], [4.78, 10.36, 1.55], [0.54, 0.47, 4.7], [2.95, 1.39, 5.44], [7.93, 6.1, 6.29], [8.87, 7.99, 8.69], [0.92, 6.99, 8.04], [3.68, 7.25, 7.76], [1.02, 8.91, 2.68], [4.82, 2.08, 3.32], [6.1, 6.7, 0.19], [10.59, 3.23, 4.55], [0.08, 3.96, 9.12], [7.55, 10.18, 7.17], [8.97, 1.66, 8.43], [9.15, 9.31, 4.61], [5.82, 4.98, 8.21], [6.1, 5.45, 4.9], [6.21, 4.24, 2.23], [3.84, 0.63, 9.46], [4.94, 8.59, 9.97], [1.42, 1.42, 8.12]]}}, "density": {"method": "The volume that VASP's r²SCAN+rVV10 gave after the learned potential's quench.", "known_error": "It was 4% from the measured density (root mean square) in 45 oxide glasses and dense films.", "g_per_cm3": 2.89}, "thermal_conductivity": {"method": "Calculated by the harmonic theory of Allen and Feldman, in r²SCAN+rVV10 without spin, by our plane-wave PAW DFT code. That relaxed the cell's atoms again at its volume, to 0.003 eV/Å, and found its force constants by perturbation theory, at 500 eV and Γ. They were interpolated to 4×4×4 wavevectors, with the long-ranged forces of the Born charges. A mode's diffusivity sums its couplings to the others by the heat flux, and we gave that sum's delta function a Gaussian's standard deviation of 1.7 meV, which is four spacings of the lower half of the modes. The modes have Bose–Einstein statistics, and the structure is frozen at every temperature. Anharmonicity, the long free paths of sound waves, any electrons' heat and a film's interfaces are left out.", "known_error": "It usually reads low, and it failed its check on films. For about 55 bulk oxide glasses at room temperature, it gave a median 0.8 of the measured value, and 0.65 to 1.1 for eight in ten. About a quarter of those were measured as diffusivities, which we multiplied by our own heat capacities. For 19 oxide and nitride films the median was 0.8 too, but that range was 0.5 to 1.6, and it predicted the changes between one laboratory's films no better than assuming none. In–Zn and In–Ga–Zn oxides read 0.45 to 0.75, and no oxide of Hf or Zr could be checked. Other temperatures are nearly unchecked, and the cold values can be much lower still, as Si₃N₄'s was at 100 K.", "cautions": ["Some of these results are doubtful; see the notes after them."], "at_300_k_w_per_m_k": 1.15, "along_x_y_and_z_at_300_k_w_per_m_k": [1.15, 1.11, 1.19], "by_temperature_w_per_m_k": {"100 K": 0.441, "150 K": 0.696, "200 K": 0.891, "250 K": 1.04, "300 K": 1.15, "400 K": 1.3, "500 K": 1.39, "600 K": 1.45}, "notes_on_the_results": {"cautions": ["In this cell, halving or doubling the Gaussian changes the value at 100 K by 10%."]}}, "dielectric_response": {"method": "Perturbation theory in r²SCAN+rVV10 by our DFT code, on a shifted 2×2×2 mesh, with the ions' part from the harmonic modes at Γ. One soft mode can dominate that part in a cell.", "known_error": "These weren't themselves checked against measurements. In 356 oxide cells both constants were a median 2% above those of a method in VASP, whose static constant erred by about 25% against measured oxides. That one was 1.6 to 1.8 times too high for five of nine films with much La or Zr, and only 0.4 to 0.6 of the four highest measured constants, those of Nb₂O₅, SrTa₂O₆, LaLuO₃ and a bismuth borate.", "electronic_dielectric_constant": 3.66, "static_dielectric_constant": 8.44, "mean_born_charges_e": {"Ca": 2.45, "N": -2.35, "O": -1.97, "Si": 3.19}}, "run_times": ["r²SCAN+rVV10 relaxation, perturbation theory with a field and Allen–Feldman sums in our DFT code (100 atoms): 353 s on 16 vCPUs (AMD EPYC)."]}